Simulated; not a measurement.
{"material": "Pd(111) on ZrO₂(110) (polar orthorhombic hafnia structure)", "family": "metal films on oxides and halides", "design": {"metal": "Pd(111)", "substrate": "o-ZrO2(110)"}, "interface": "Pd(111) on ZrO₂(110) (polar orthorhombic hafnia structure)", "metal_structure": "fcc", "model": "A clean film on a clean face, at 0 K. It is strained to a common cell with at least six of its atoms to a layer, and never to a smaller one or a multiple of that, even where the two lattices match, so it usually meets the face at many different sites. The work of adhesion is the work to part them, or twice the metal's surface energy if that is less. The contact angle follows from it by the Young–Dupré equation.", "method": "r²SCAN+rVV10 with PAW at 450 eV, in the DFT code. The learned potential PET-MAD searched for the face's reconstruction and the film's placing, and DFT relaxed the lowest that it found, with the ceramic's lower half held and the film's outer layers rigid. There is no dipole correction. Each material's crystal and surface energy, and an insulator's band edges, were calculated once beforehand, and aren't among this design's timed runs.", "check_against_measurements": {"summary": "The work of adhesion was compared with published wetting, mostly read at second hand (Harding 1970, Ogino 1973, Li 1992, Gladkikh 2015, and others). Nearly all is of liquid drops, whose works were divided by 0.78, the median ratio of the liquids' measured tensions to the calculated surface energies. On 46 pairs, changes were 0.73 J/m² off, against 0.84 for predicting none, but changes of substrate alone were no better than predicting none, and Fe, Co and Ni on silica came out about 1 J/m² too low. So the least change is supported only for a change of metal. A single contact angle, fitted to all pairs, does better, at 0.60. Pairs that reacted in the laboratory were left out, though some are allowed here, such as Ti on MgO. The angle was not scored, and the height and the barrier are unchecked. Three pairs that were found later, on Y₂O₃ and BaTiO₃, were missed by 0.4 to 0.6 J/m², and leave those figures nearly as they are. Only 16 of the listed crystals were compared, so the rest are unchecked, as are films of Sb, Bi and compounds.", "properties": {"work of adhesion": {"bar": "missed, with an error in a change of 0.73 J/m² where at most 0.45 was allowed, and 73% of signs right where 80% were needed", "least_change_taken_as_resolved": "0.8 J/m²"}}, "failed": {"a work of adhesion's change between two substrates": "an error in a change of 0.68 J/m², against a bar of 0.45 and 0.60 for predicting no change"}}, "work_of_adhesion_J_per_m2": 1.62, "work_to_part_J_per_m2": 1.62, "work_to_part_before_sides_relax_J_per_m2": 1.91, "work_to_part_by_PET_MAD_J_per_m2": 1.19, "given_back_as_sides_relax_J_per_m2": {"film": 0.05, "ceramic": 0.24}, "contact_angle_degrees": 98, "metal_surface_energy_J_per_m2": 1.89, "ceramic_surface_energy_mean_of_both_faces_J_per_m2": 1.87, "first_layer_above_highest_ceramic_atom_angstrom": 2.06, "first_layer_to_nearest_ceramic_atom": {"Pd–O": {"least_angstrom": 2.07, "mean_angstrom": 2.6, "film_atoms": 11, "film_atoms_near_the_least": 5, "near_means_within_angstrom": 0.35}, "Pd–Zr": {"least_angstrom": 2.61, "mean_angstrom": 3.05, "film_atoms": 11, "film_atoms_near_the_least": 5, "near_means_within_angstrom": 0.35}}, "in_the_top_angstrom_of_a_cell_of_the_bare_face": "4 O and 2 Zr", "area_angstrom2": 74.3, "film_principal_strains": [0.044, -0.0133], "angle_as_laid_between_film_shortest_in_plane_bond_and_face_shortest_repeat_degrees": 13.5, "k_mesh": [4, 3, 1], "electron_barrier_with_HSE06_edges_eV": 2.85, "ceramic_HSE06_gap_on_its_mesh_eV": 5.52, "barrier_range_over_the_middle_atoms_eV": 0.37, "barrier_definition": "The bulk's HSE06 conduction edge, lined up on the electrostatic potential at the slab's middle atoms, less the slab's r²SCAN+rVV10 Fermi level. The range is the span of those atoms' line-ups. That span is between single sites of a thin, relaxed slab, and isn't the mean's error. In 173 test designs the innermost atoms alone moved the mean by at most about 0.25 eV.", "bulk_HSE06_and_r2SCAN_edges_seconds_on_16_CPUs": 137, "crystals": ["ZrO₂ is indexed in Pca21, with a = 5.271 Å, b = 5.061 Å, c = 5.084 Å, as DFT relaxed it. It started from the Materials Project's entry mp-556605, which PET-MAD relaxed first."], "structure_relaxed_by_PET_MAD": {"cell_angstrom": [[-7.308, 0.0, 0.0], [0.0, -10.169, 0.0], [0.0, 0.0, 29.301]], "elements": ["O", "O", "O", "O", "O", "O", "Zr", "Zr", "Zr", "Zr", "O", "O", "O", "O", "Zr", "Zr", "Zr", "Zr", "O", "O", "O", "O", "O", "O", "O", "O", "O", "O", "O", "O", "Zr", "Zr", "Zr", "Zr", "O", "O", "O", "O", "Zr", "Zr", "Zr", "Zr", "O", "O", "O", "O", "O", "O", "O", "O", "O", "O", "O", "O", "Zr", "Zr", "Zr", "Zr", "O", "O", "O", "O", "Zr", "Zr", "Zr", "Zr", "O", "O", "O", "O", "O", "O", "Pd", "Pd", "Pd", "Pd", "Pd", "Pd", "Pd", "Pd", "Pd", "Pd", "Pd", "Pd", "Pd", "Pd", "Pd", "Pd", "Pd", "Pd", "Pd", "Pd", "Pd", "Pd", "Pd", "Pd", "Pd", "Pd", "Pd", "Pd", "Pd", "Pd", "Pd", "Pd", "Pd", "Pd", "Pd", "Pd", "Pd", "Pd", "Pd", "Pd", "Pd", "Pd", "Pd", "Pd"], "positions_angstrom": [[-2.486, -3.877, 5.5], [-2.486, -8.962, 5.5], [-6.895, -1.652, 5.522], [-6.895, -6.737, 5.522], [-2.376, -1.245, 5.686], [-2.376, -6.33, 5.686], [-4.077, -5.068, 5.941], [-4.077, -10.152, 5.941], [-0.707, -5.159, 5.969], [-0.707, -0.075, 5.969], [-5.995, -4.239, 6.035], [-5.995, -9.323, 6.035], [-4.48, -1.805, 6.818], [-4.48, -6.889, 6.818], [-2.503, -2.55, 7.251], [-2.503, -7.635, 7.251], [-6.332, -2.519, 7.267], [-6.332, -7.603, 7.267], [-0.806, -3.813, 7.598], [-0.806, -8.898, 7.598], [-3.681, -4.342, 7.717], [-3.681, -9.427, 7.717], [-0.748, -1.252, 7.718], [-0.748, -6.336, 7.718], [-5.965, -3.821, 9.092], [-5.965, -8.905, 9.092], [-3.103, -1.83, 9.13], [-3.103, -6.914, 9.13], [-5.863, -1.271, 9.201], [-5.863, -6.356, 9.201], [-0.378, -5.062, 9.422], [-0.378, -10.147, 9.422], [-4.197, -5.102, 9.591], [-4.197, -0.018, 9.591], [-2.206, -4.374, 10.001], [-2.206, -9.458, 10.001], [-0.688, -1.826, 10.478], [-0.698, -6.91, 10.471], [-6.024, -2.551, 10.901], [-6.038, -7.627, 10.903], [-2.509, -2.539, 11.052], [-2.523, -7.622, 11.054], [-4.353, -3.823, 11.268], [-4.371, -8.906, 11.252], [-7.109, -4.369, 11.339], [-7.124, -9.436, 11.332], [-4.229, -1.286, 11.361], [-4.246, -6.365, 11.375], [-2.172, -3.804, 12.766], [-2.243, -8.898, 12.776], [-6.531, -1.814, 12.772], [-6.583, -6.892, 12.786], [-2.052, -1.28, 12.876], [-2.079, -6.368, 12.864], [-3.872, -5.087, 13.12], [-3.903, -10.19, 13.107], [-0.393, -5.098, 13.189], [-0.388, -0.021, 13.173], [-5.694, -4.4, 13.695], [-5.711, -9.451, 13.664], [-4.172, -1.819, 14.234], [-4.222, -6.86, 14.284], [-2.192, -2.559, 14.577], [-2.253, -7.681, 14.565], [-6.058, -2.58, 14.635], [-6.108, -7.678, 14.63], [-0.512, -3.778, 14.786], [-0.577, -8.884, 14.735], [-3.178, -4.346, 14.982], [-3.322, -9.46, 14.996], [-0.359, -1.282, 14.993], [-0.499, -6.411, 14.982], [-2.174, -1.637, 17.18], [-6.817, -0.739, 16.992], [-4.069, 0.28, 16.908], [-2.896, -4.473, 17.03], [-0.193, -3.554, 17.075], [-4.797, -2.555, 17.13], [-3.452, -7.187, 17.117], [-0.785, -6.258, 17.068], [-5.471, -5.341, 17.118], [-1.386, -9.01, 17.143], [-6.068, -8.091, 17.237], [-3.735, -1.368, 19.348], [-1.058, -0.455, 19.371], [-5.713, 0.382, 19.25], [-4.393, -4.149, 19.35], [-1.767, -3.252, 19.332], [-6.428, -2.336, 19.312], [-5.034, -6.91, 19.399], [-2.376, -5.987, 19.302], [-7.051, -5.086, 19.338], [-3.07, -8.788, 19.318], [-0.404, -7.852, 19.381], [-5.333, -1.107, 21.554], [-2.676, -0.183, 21.554], [-0.018, 0.742, 21.554], [-5.997, -3.88, 21.554], [-3.34, -2.956, 21.554], [-0.683, -2.032, 21.554], [-6.662, -6.654, 21.554], [-4.004, -5.729, 21.554], [-1.347, -4.805, 21.554], [-4.668, -8.503, 21.554], [-2.011, -7.578, 21.554], [-2.233, -1.724, 23.801], [-6.883, -0.799, 23.801], [-4.226, 0.125, 23.801], [-2.897, -4.497, 23.801], [-0.24, -3.572, 23.801], [-4.89, -2.648, 23.801], [-3.561, -7.27, 23.801], [-0.904, -6.346, 23.801], [-5.554, -5.421, 23.801], [-1.568, -9.119, 23.801], [-6.219, -8.194, 23.801]]}, "structure_relaxed_by_DFT": {"cell_angstrom": [[-7.308, 0.0, 0.0], [0.0, -10.169, 0.0], [0.0, 0.0, 29.301]], "elements": ["O", "O", "O", "O", "O", "O", "Zr", "Zr", "Zr", "Zr", "O", "O", "O", "O", "Zr", "Zr", "Zr", "Zr", "O", "O", "O", "O", "O", "O", "O", "O", "O", "O", "O", "O", "Zr", "Zr", "Zr", "Zr", "O", "O", "O", "O", "Zr", "Zr", "Zr", "Zr", "O", "O", "O", "O", "O", "O", "O", "O", "O", "O", "O", "O", "Zr", "Zr", "Zr", "Zr", "O", "O", "O", "O", "Zr", "Zr", "Zr", "Zr", "O", "O", "O", "O", "O", "O", "Pd", "Pd", "Pd", "Pd", "Pd", "Pd", "Pd", "Pd", "Pd", "Pd", "Pd", "Pd", "Pd", "Pd", "Pd", "Pd", "Pd", "Pd", "Pd", "Pd", "Pd", "Pd", "Pd", "Pd", "Pd", "Pd", "Pd", "Pd", "Pd", "Pd", "Pd", "Pd", "Pd", "Pd", "Pd", "Pd", "Pd", "Pd", "Pd", "Pd", "Pd", "Pd", "Pd", "Pd"], "positions_angstrom": [[-2.486, -3.877, 5.5], [-2.486, -8.962, 5.5], [-6.895, -1.652, 5.522], [-6.895, -6.737, 5.522], [-2.376, -1.245, 5.686], [-2.376, -6.33, 5.686], [-4.077, -5.068, 5.941], [-4.077, -10.152, 5.941], [-0.707, -5.159, 5.969], [-0.707, -0.075, 5.969], [-5.995, -4.239, 6.035], [-5.995, -9.323, 6.035], [-4.48, -1.805, 6.818], [-4.48, -6.889, 6.818], [-2.503, -2.55, 7.251], [-2.503, -7.635, 7.251], [-6.332, -2.519, 7.267], [-6.332, -7.603, 7.267], [-0.806, -3.813, 7.598], [-0.806, -8.898, 7.598], [-3.681, -4.342, 7.717], [-3.681, -9.427, 7.717], [-0.748, -1.252, 7.718], [-0.748, -6.336, 7.718], [-5.965, -3.821, 9.092], [-5.965, -8.905, 9.092], [-3.103, -1.83, 9.13], [-3.103, -6.914, 9.13], [-5.863, -1.271, 9.201], [-5.863, -6.356, 9.201], [-0.378, -5.062, 9.422], [-0.378, -10.147, 9.422], [-4.197, -5.102, 9.591], [-4.197, -0.018, 9.591], [-2.206, -4.374, 10.001], [-2.206, -9.458, 10.001], [-0.687, -1.827, 10.469], [-0.696, -6.913, 10.46], [-6.024, -2.548, 10.894], [-6.034, -7.627, 10.895], [-2.507, -2.534, 11.049], [-2.517, -7.619, 11.048], [-4.358, -3.819, 11.263], [-4.372, -8.903, 11.249], [-7.106, -4.363, 11.332], [-7.121, -9.436, 11.328], [-4.226, -1.282, 11.359], [-4.242, -6.362, 11.37], [-2.174, -3.805, 12.745], [-2.233, -8.901, 12.756], [-6.528, -1.809, 12.763], [-6.574, -6.884, 12.765], [-2.039, -1.281, 12.865], [-2.067, -6.368, 12.843], [-3.87, -5.085, 13.1], [-3.897, -10.187, 13.092], [-0.39, -5.092, 13.173], [-0.38, -0.02, 13.167], [-5.685, -4.404, 13.698], [-5.701, -9.451, 13.665], [-4.166, -1.825, 14.206], [-4.207, -6.869, 14.251], [-2.194, -2.56, 14.563], [-2.244, -7.676, 14.541], [-6.049, -2.577, 14.62], [-6.097, -7.664, 14.605], [-0.512, -3.77, 14.75], [-0.568, -8.877, 14.72], [-3.164, -4.353, 14.95], [-3.293, -9.463, 14.975], [-0.353, -1.277, 14.986], [-0.49, -6.4, 14.954], [-2.153, -1.632, 17.145], [-6.781, -0.707, 16.962], [-4.072, 0.262, 16.88], [-2.876, -4.46, 16.992], [-0.157, -3.54, 17.03], [-4.787, -2.563, 17.092], [-3.446, -7.184, 17.078], [-0.778, -6.259, 17.032], [-5.452, -5.348, 17.08], [-1.397, -9.017, 17.079], [-6.067, -8.096, 17.183], [-3.741, -1.364, 19.292], [-1.055, -0.451, 19.313], [-5.716, 0.388, 19.208], [-4.4, -4.151, 19.302], [-1.768, -3.257, 19.276], [-6.432, -2.335, 19.261], [-5.04, -6.914, 19.335], [-2.382, -5.982, 19.254], [-7.06, -5.091, 19.292], [-3.072, -8.796, 19.268], [-0.418, -7.851, 19.32], [-5.349, -1.123, 21.485], [-2.691, -0.198, 21.485], [-0.034, 0.726, 21.485], [-6.013, -3.896, 21.485], [-3.356, -2.972, 21.485], [-0.698, -2.047, 21.485], [-6.677, -6.67, 21.485], [-4.02, -5.745, 21.485], [-1.363, -4.821, 21.485], [-4.684, -8.518, 21.485], [-2.027, -7.594, 21.485], [-2.248, -1.739, 23.732], [-6.899, -0.815, 23.732], [-4.241, 0.11, 23.732], [-2.913, -4.512, 23.732], [-0.255, -3.588, 23.732], [-4.906, -2.664, 23.732], [-3.577, -7.286, 23.732], [-0.92, -6.361, 23.732], [-5.57, -5.437, 23.732], [-1.584, -9.135, 23.732], [-6.234, -8.21, 23.732]]}, "run_times": ["search of a film's placings with PET-MAD (116 atoms): 116 s on 16 vCPUs (AMD EPYC).", "r²SCAN+rVV10 relaxation of a slab, 5 runs (44 to 116 atoms): 42 to 274 s each on 16 vCPUs (AMD EPYC).", "r²SCAN+rVV10 levels of a slab (116 atoms): 122 s on 16 vCPUs (AMD EPYC)."]}